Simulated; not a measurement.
{"formula": "Eu2As2O7", "space_group": "P1", "property": "plasma frequency and Fermi velocity", "method": {"name": "r²SCAN", "program": "The DFT code and BoltzTraP2 26.3.1", "known_error": "In our tests on 28 metals, its plasma frequencies missed the measured ones by 13% in the median and were mostly too high, most of all in the magnets Fe and FeSn, at 1.7 and 2.6 times the measured."}, "notes": ["BoltzTraP2 interpolated the bands from 1002 irreducible k-points. The sums over the Fermi surface are at 300 K, without spin–orbit coupling. The plasma frequency is Drude's, unscreened. All electrons are taken to have one mean free path λ, which isn't calculated. Correlations that make electrons heavier are left out.", "r²SCAN puts europium's filled 4f states too high, so the real crystal may be a semiconductor, with no Fermi surface.", "These are the figures of the magnetic order that is given, and can change much with that order.", "The remaining notes are on the crystal's structure and ground state.", "r²SCAN can make the volume of a compound of divalent Eu 5% too small. It also binds trivalent Eu too weakly, by about 0.6 eV for each Eu atom beyond its usual error, in our test against measurement.", "r²SCAN can choose the wrong magnetic order in a metal."], "caution": "Some of these results are doubtful; see the notes after them.", "values": {"plasma_frequency_eV": 0.15, "rms_fermi_velocity_1e5_m_per_s": 0.09, "resistivity_times_mean_free_path_1e-16_ohm_m2": 217, "lowest_plasma_frequency_eV": 0.11, "highest_plasma_frequency_eV": 0.16, "resistivity_times_mean_free_path_along_best_axis_1e-16_ohm_m2": 179, "resistivity_times_mean_free_path_along_worst_axis_1e-16_ohm_m2": 343, "spin_polarisation_of_current_percent": 100}, "structure": {"cell": {"a": 6.92, "b": 6.964, "c": 7.101, "alpha": 91.6, "beta": 93.43, "gamma": 115.02}, "sites": [["Eu", "1a", 0, 0, 0], ["Eu", "1a", 0.0067, 0.5379, 0.299], ["Eu", "1a", 0.4899, 0.1006, 0.3719], ["Eu", "1a", 0.5095, 0.6239, 0.6523], ["As", "1a", 0.0149, 0.4784, 0.8132], ["As", "1a", 0.0225, 0.0628, 0.503], ["As", "1a", 0.4658, 0.5602, 0.184], ["As", "1a", 0.5747, 0.1543, 0.8687], ["O", "1a", 0.0391, 0.6695, 0.9864], ["O", "1a", 0.0671, 0.9191, 0.3231], ["O", "1a", 0.1267, 0.6122, 0.6203], ["O", "1a", 0.213, 0.3692, 0.1619], ["O", "1a", 0.2743, 0.2391, 0.5757], ["O", "1a", 0.3727, 0.1455, 0.9895], ["O", "1a", 0.4304, 0.7389, 0.3332], ["O", "1a", 0.5129, 0.971, 0.6908], ["O", "1a", 0.5794, 0.6747, 0.9914], ["O", "1a", 0.6297, 0.4833, 0.3217], ["O", "1a", 0.7018, 0.3894, 0.7501], ["O", "1a", 0.7533, 0.1597, 0.044], ["O", "1a", 0.8697, 0.1812, 0.4198], ["O", "1a", 0.8937, 0.8991, 0.6697]], "relaxed_in": "r²SCAN", "starting_structure": "a guess, made by putting other elements into another crystal's structure, and relaxing or resizing it with learned potentials"}, "ground_state": {"method": "r²SCAN", "program": "dft", "energy_above_hull_meV_per_atom": 0, "magnetic_order": "ferromagnetic", "kind_of_order_is_decided_in_this_method": false}, "notes_on_the_results": {"notes": ["The plasma frequency is 0.11 eV at 20° from [110] and 0.16 across that direction, with a root mean square of 0.15.", "The resistivity times λ is 179 × 10⁻¹⁶ Ω m² at 8° from [101], 188 at 11° from [1−1−1] and 343 at 20° from [110], with a harmonic mean of 217.", "The mean plasma frequency is 0.15 eV for the majority spin and 0.00 eV for the minority spin, which add in squares. In these sums the two spins have 1.51 and 0.00 states per eV and atom. With one relaxation time, the current's spin polarisation is 100%, in favour of the majority spin.", "A plasma frequency under 0.2 eV may be mostly the k-mesh's noise.", "The remaining notes are on the crystal's structure and ground state.", "Learned potentials relaxed some other structures of this formula and put them higher, and DFT didn't calculate them, so one may still be lower.", "Its Eu has a moment of about 6 μB, which marks it as trivalent, or nearly so. The real trivalent ion has no moment in its ground state, since its orbital moment, which is left out here, cancels its spin. r²SCAN also puts its one empty majority-spin 4f level at or just above the Fermi level, which closes any real gap or makes it far too narrow.", "The magnetic order is undecided, since the lowest states are too close to rank with confidence.", "The ground state's Fermi level lies less than 0.1 eV above a gap of about 0.4 eV, with 2 electrons between them for every 22 atoms, and less than 0.1 eV below a gap of about 2.2 eV, with 2 holes between them for every 22 atoms. r²SCAN puts europium's filled 4f states too high, which often closes a gap, and then makes its magnetic order unreliable. In that functional the crystal's electrons nearly fill whole bands, so the real one may well be a semiconductor."]}, "run_times": {"this_property": ["r²SCAN single point with band energies, 7 runs (22 atoms, 336 k-points, spin-polarised): from 2.7 min (bands at 141 k-points) to 13 min (bands at 361 k-points) on 16 vCPUs, summing to 57 min.", "BoltzTraP2, band interpolation and Boltzmann transport, 3 runs (22 atoms, 10 bands): from 4 s (141 irreducible k-points) to 6 s (1,002 irreducible k-points) on 4 vCPUs (AMD EPYC), summing to 14 s.", "Together these used 15 vCPU-hours."]}}